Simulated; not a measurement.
{"material": "amorphous La₁O₁.₂₉N₀.₁₄ on InGaAs₂", "family": "amorphous insulators on silicon, germanium and other cubic channels", "design": {"channel": "InGaAs2", "host": "La", "guest": null, "share": 0.3, "nitrogen": 0.1}, "what": "one periodic stack of amorphous La₁O₁.₂₉N₀.₁₄ and InGaAs₂(001), with two interfaces", "formula": "Ga24In24La52As40N8O78", "method": "A stack is periodic, with two abrupt interfaces on InGaAs₂(001), and has no native oxide, interlayer, hydrogen or fixed charge. Both of the channel's faces end in Ga and In. The insulator has just enough extra anions to take the electrons of the faces' cut bonds. The channel is an unstrained, ordered cell of eight atoms, and not a random alloy. The insulator was melted and quenched between the faces by the learned potential PET-MAD, with every mass set to 25 u, under restraints that keep the channel whole, its back bonds free of anions, the anions apart and the film unpolarised. Then r²SCAN relaxed it for up to about eight steps at one k-point, with the channel's inner planes held, and lined up the two sides by the potentials at their atoms. The insulator's edges are medians over 6 cells of the glass alone, which PET-MAD quenched and r²SCAN relaxed. They are from PBE0 with 1/ε∞ of exact exchange, in one snapshot of PET-MAD's zero-point and 300 K vibrations. The channel's edges are HSE06's at r²SCAN's lattice, with the valence edge raised as spin–orbit coupling raises r²SCAN's. The code is our DFT code, but for the channel's lattice and spin–orbit shift and the glass's ε∞, which are VASP's.", "check_against_measurements": {"summary": "This method failed its check, against internal photoemission from one group on 12 channels and photoemission from seven groups on silicon. Between channels, a change in the insulator's conduction edge over the channel's valence edge was 0.68 eV off (root mean square), where 0.5 was allowed and predicting no change gives 0.70. A change of insulator was 0.69 eV off for electrons, against 0.64, and 0.87 for holes, against 0.92. Without silica, both were about twice as far off as predicting no change. Against internal photoemission, the conduction edges of insulators other than silica lay 0.5 eV too low on silicon, on average, and 0.5 eV too high on germanium. Barriers for holes were 0.7 eV too high on average, and Al₂O₃'s and HfO₂'s on silicon 0.9 to 2.3 eV too high. Nine of the alloy channels weren't compared, SiGe among them. The channel's gap, which the barrier for electrons subtracts, is unchecked, as are the density, the permittivity and the bonds.", "properties": {}}, "caveats": ["The potential feels no long-range field, and it sets where the ions near the interface end up, and so the interface's dipole. Melting eight pairs again in r²SCAN moved their mean barriers by up to 0.7 eV, and the standard errors leave that out.", "A stack has a gap if r²SCAN gives it over 0.3 eV at its one k-point. The others are averaged in, and the mean is unsound if they are the majority.", "By our own rule, a cell is partly crystallised if its cations' strongest Bragg peak is over half a perfect crystal's. Glassy ones have 0.15 to 0.4 of it, and some lie between.", "The hybrid's gaps of these glasses can miss those of real films by about 2 eV either way. Silica's is 9.9 eV against a measured 8.9 (Afanas'ev and Stesmans, 2000)."], "this_stack": {"electron_barrier_ev": 2.443, "hole_barrier_ev": 0.955, "r2scan_gap_at_one_k_point_ev": 1.383}, "mean_of_all_stacks": {"electron_barrier_ev": 2.419, "hole_barrier_ev": 0.979, "percent_with_a_gap": 90.0}, "partly_crystallised": false, "strongest_bragg_peak_of_the_cations": 0.352, "mean_atom_of_the_channel_faces": {"bonds_to_insulator_anions": 1.875, "bonds_to_insulator_cations": 0.0, "bonds_along_the_face": 0.125, "share_with_under_four_bonds": 0.062}, "largest_force_left_ev_angstrom": 0.227, "quench_ps": 13.8, "structure_from_learned_potential": {"lattice_angstrom": [[11.782, 0.0, 0.0], [0.0, 11.782, 0.0], [0.0, 0.0, 34.872]], "sites_fractional": [["Ga", 0.0039, 0.9786, 0.4239], ["In", 0.2852, 0.2991, 0.4271], ["Ga", 0.9836, 0.4921, 0.427], ["In", 0.2104, 0.6707, 0.4216], ["Ga", 0.5493, 0.0592, 0.4249], ["In", 0.7789, 0.2724, 0.4196], ["Ga", 0.4857, 0.461, 0.4131], ["In", 0.7905, 0.7976, 0.4121], ["As", 0.1148, 0.3764, 0.3827], ["As", 0.3914, 0.1399, 0.3846], ["As", 0.1235, 0.8555, 0.3823], ["As", 0.3901, 0.6181, 0.3808], ["As", 0.6289, 0.3706, 0.3754], ["As", 0.9039, 0.1252, 0.3826], ["As", 0.6103, 0.8884, 0.3846], ["As", 0.8876, 0.6264, 0.3803], ["Ga", 0.0093, 0.2519, 0.3382], ["In", 0.2529, 0.0008, 0.3414], ["Ga", 0.0038, 0.7519, 0.3369], ["In", 0.2464, 0.4965, 0.3374], ["Ga", 0.4994, 0.2486, 0.3365], ["In", 0.7559, 0.0076, 0.3392], ["Ga", 0.5004, 0.7529, 0.3383], ["In", 0.7548, 0.5084, 0.336], ["As", 0.1151, 0.125, 0.2956], ["As", 0.385, 0.375, 0.2956], ["As", 0.1151, 0.625, 0.2956], ["As", 0.385, 0.875, 0.2956], ["As", 0.6151, 0.125, 0.2956], ["As", 0.885, 0.375, 0.2956], ["As", 0.6151, 0.625, 0.2956], ["As", 0.885, 0.875, 0.2956], ["Ga", 0.0, 0.0, 0.2534], ["In", 0.25, 0.25, 0.2534], ["Ga", 0.0, 0.5, 0.2534], ["In", 0.25, 0.75, 0.2534], ["Ga", 0.5, 0.0, 0.2534], ["In", 0.75, 0.25, 0.2534], ["Ga", 0.5, 0.5, 0.2534], ["In", 0.75, 0.75, 0.2534], ["As", 0.1151, 0.375, 0.2112], ["As", 0.385, 0.125, 0.2112], ["As", 0.1151, 0.875, 0.2112], ["As", 0.385, 0.625, 0.2112], ["As", 0.6151, 0.375, 0.2112], ["As", 0.885, 0.125, 0.2112], ["As", 0.6151, 0.875, 0.2112], ["As", 0.885, 0.625, 0.2112], ["Ga", 0.0, 0.25, 0.1689], ["In", 0.25, 0.0, 0.1689], ["Ga", 0.0, 0.75, 0.1689], ["In", 0.25, 0.5, 0.1689], ["Ga", 0.5, 0.25, 0.1689], ["In", 0.75, 0.0, 0.1689], ["Ga", 0.5, 0.75, 0.1689], ["In", 0.75, 0.5, 0.1689], ["As", 0.1151, 0.125, 0.1267], ["As", 0.385, 0.375, 0.1267], ["As", 0.1151, 0.625, 0.1267], ["As", 0.385, 0.875, 0.1267], ["As", 0.6151, 0.125, 0.1267], ["As", 0.885, 0.375, 0.1267], ["As", 0.6151, 0.625, 0.1267], ["As", 0.885, 0.875, 0.1267], ["Ga", 0.0017, 0.9988, 0.0842], ["In", 0.2533, 0.2471, 0.0857], ["Ga", 0.0014, 0.5017, 0.0819], ["In", 0.2468, 0.7494, 0.0821], ["Ga", 0.4959, 0.9993, 0.0855], ["In", 0.7481, 0.2551, 0.0853], ["Ga", 0.4994, 0.4994, 0.0852], ["In", 0.7491, 0.75, 0.083], ["As", 0.1249, 0.3673, 0.0401], ["As", 0.3853, 0.1225, 0.0422], ["As", 0.1175, 0.8858, 0.0365], ["As", 0.3762, 0.6065, 0.0406], ["As", 0.6166, 0.379, 0.0418], ["As", 0.8779, 0.1241, 0.0431], ["As", 0.5943, 0.8663, 0.0429], ["As", 0.8827, 0.6324, 0.0345], ["Ga", 0.0238, 0.2201, 0.0035], ["In", 0.2455, 0.0338, 0.9919], ["Ga", 0.9536, 0.8074, 0.9982], ["In", 0.3008, 0.4308, 0.9972], ["Ga", 0.5048, 0.2416, 0.0001], ["In", 0.7175, 0.0095, 0.0071], ["Ga", 0.4912, 0.7291, 0.9981], ["In", 0.7069, 0.5388, 0.9987], ["O", 0.9656, 0.1156, 0.5353], ["La", 0.3251, 0.0072, 0.5958], ["O", 0.33, 0.037, 0.9397], ["O", 0.8173, 0.3413, 0.7333], ["La", 0.4635, 0.5983, 0.7526], ["O", 0.8373, 0.8877, 0.8843], ["O", 0.1691, 0.4595, 0.8616], ["O", 0.8805, 0.971, 0.7903], ["La", 0.4693, 0.0645, 0.797], ["O", 0.722, 0.6447, 0.8756], ["O", 0.6661, 0.1505, 0.4471], ["La", 0.5451, 0.3486, 0.8168], ["O", 0.7343, 0.2279, 0.6612], ["O", 0.5649, 0.3687, 0.8824], ["O", 0.3352, 0.8214, 0.6254], ["La", 0.3922, 0.2013, 0.9018], ["La", 0.1251, 0.8352, 0.6582], ["La", 0.2789, 0.319, 0.7756], ["N", 0.4268, 0.3946, 0.4563], ["O", 0.2005, 0.7047, 0.7103], ["N", 0.0866, 0.5844, 0.4545], ["O", 0.4733, 0.0278, 0.645], ["O", 0.4723, 0.7324, 0.5422], ["O", 0.371, 0.1541, 0.5448], ["La", 0.9634, 0.8329, 0.8329], ["La", 0.2948, 0.6696, 0.5832], ["O", 0.9593, 0.3036, 0.9648], ["La", 0.7992, 0.0602, 0.5012], ["O", 0.13, 0.4696, 0.7665], ["La", 0.9783, 0.6408, 0.5769], ["O", 0.4736, 0.0434, 0.8716], ["La", 0.506, 0.8482, 0.6671], ["O", 0.9667, 0.4585, 0.5395], ["O", 0.3772, 0.7896, 0.967], ["La", 0.2895, 0.8506, 0.7548], ["O", 0.4787, 0.6533, 0.6902], ["O", 0.9461, 0.795, 0.5392], ["La", 0.9484, 0.9576, 0.5826], ["O", 0.3846, 0.4704, 0.7982], ["O", 0.9632, 0.9034, 0.6983], ["O", 0.5993, 0.8536, 0.8995], ["O", 0.6167, 0.9153, 0.8136], ["O", 0.87, 0.3995, 0.4504], ["O", 0.6381, 0.7229, 0.6231], ["O", 0.1373, 0.6566, 0.5412], ["O", 0.5359, 0.3447, 0.6523], ["O", 0.486, 0.0272, 0.4718], ["O", 0.7104, 0.4457, 0.9446], ["O", 0.2903, 0.1803, 0.6314], ["La", 0.1061, 0.1475, 0.6529], ["La", 0.8094, 0.7283, 0.6717], ["N", 0.4182, 0.3295, 0.9646], ["O", 0.6441, 0.1699, 0.8185], ["La", 0.5759, 0.732, 0.8393], ["O", 0.7721, 0.4007, 0.8133], ["O", 0.3773, 0.229, 0.8288], ["La", 0.6167, 0.2816, 0.7118], ["N", 0.0414, 0.234, 0.793], ["La", 0.2864, 0.6087, 0.8465], ["La", 0.0922, 0.7999, 0.4954], ["La", 0.0483, 0.008, 0.7473], ["O", 0.5876, 0.4409, 0.753], ["O", 0.7242, 0.5394, 0.6817], ["La", 0.6451, 0.2523, 0.6001], ["La", 0.1477, 0.4585, 0.5091], ["La", 0.1572, 0.1191, 0.8369], ["La", 0.9661, 0.9953, 0.9244], ["O", 0.0866, 0.0003, 0.4673], ["O", 0.0135, 0.7875, 0.9494], ["O", 0.2149, 0.2684, 0.7124], ["O", 0.2451, 0.7517, 0.895], ["La", 0.5129, 0.2202, 0.5029], ["La", 0.5048, 0.5013, 0.9289], ["La", 0.1682, 0.1232, 0.5143], ["La", 0.7634, 0.5318, 0.7569], ["O", 0.2027, 0.9925, 0.7006], ["O", 0.9274, 0.7884, 0.622], ["La", 0.3646, 0.1154, 0.6947], ["O", 0.3848, 0.7291, 0.7999], ["O", 0.9883, 0.5251, 0.6977], ["La", 0.7723, 0.4238, 0.5258], ["La", 0.0291, 0.33, 0.7293], ["O", 0.1961, 0.2761, 0.4765], ["La", 0.6659, 0.7649, 0.5598], ["O", 0.9201, 0.1213, 0.6212], ["O", 0.9665, 0.6295, 0.8119], ["O", 0.3374, 0.5123, 0.6254], ["O", 0.8779, 0.904, 0.4478], ["O", 0.2671, 0.0289, 0.7883], ["La", 0.7447, 0.7611, 0.9286], ["La", 0.0143, 0.4366, 0.8241], ["La", 0.8168, 0.1936, 0.7848], ["O", 0.0946, 0.1109, 0.9737], ["La", 0.7254, 0.8814, 0.7576], ["O", 0.0479, 0.3531, 0.6416], ["O", 0.2005, 0.218, 0.892], ["O", 0.6302, 0.676, 0.7779], ["La", 0.8169, 0.0552, 0.6783], ["O", 0.1279, 0.6437, 0.6234], ["O", 0.3147, 0.5002, 0.5424], ["N", 0.1283, 0.984, 0.6123], ["O", 0.242, 0.9227, 0.5298], ["O", 0.9421, 0.398, 0.8864], ["O", 0.9721, 0.1486, 0.7074], ["La", 0.8492, 0.3983, 0.6609], ["La", 0.3998, 0.8831, 0.9082], ["La", 0.9728, 0.282, 0.5785], ["O", 0.447, 0.9441, 0.7292], ["O", 0.158, 0.2964, 0.5567], ["O", 0.8352, 0.9008, 0.9763], ["O", 0.6998, 0.88, 0.6897], ["N", 0.5998, 0.6525, 0.9682], ["N", 0.5261, 0.3697, 0.5503], ["La", 0.484, 0.5297, 0.5137], ["O", 0.0978, 0.8345, 0.7802], ["La", 0.7628, 0.4584, 0.8772], ["O", 0.719, 0.0986, 0.7368], ["La", 0.1746, 0.5111, 0.6658], ["La", 0.7761, 0.2613, 0.9554], ["La", 0.1082, 0.3689, 0.9196], ["La", 0.5478, 0.5403, 0.6437], ["La", 0.6801, 0.0214, 0.8699], ["O", 0.8112, 0.1195, 0.913], ["O", 0.8398, 0.7149, 0.7385], ["O", 0.7086, 0.2174, 0.5275], ["La", 0.3401, 0.3319, 0.5851], ["La", 0.1974, 0.7048, 0.9546], ["O", 0.4522, 0.2165, 0.7491], ["O", 0.0583, 0.9766, 0.8662], ["O", 0.7359, 0.9472, 0.5471], ["O", 0.6825, 0.5952, 0.5265], ["La", 0.3972, 0.8691, 0.498], ["O", 0.4538, 0.6142, 0.8771], ["O", 0.2349, 0.514, 0.9474], ["N", 0.7894, 0.3837, 0.5946], ["O", 0.2792, 0.7556, 0.4687], ["La", 0.0395, 0.6592, 0.7486], ["O", 0.624, 0.1475, 0.9797]]}, "structure_after_r2scan": {"lattice_angstrom": [[11.782, 0.0, 0.0], [0.0, 11.782, 0.0], [0.0, 0.0, 34.872]], "sites_fractional": [["Ga", 0.0013, 0.9772, 0.4237], ["In", 0.2868, 0.3004, 0.4281], ["Ga", 0.9842, 0.4906, 0.4264], ["In", 0.2123, 0.668, 0.4227], ["Ga", 0.5507, 0.0569, 0.4257], ["In", 0.7785, 0.2695, 0.4193], ["Ga", 0.4851, 0.4603, 0.4134], ["In", 0.788, 0.7944, 0.4123], ["As", 0.1162, 0.3736, 0.3826], ["As", 0.3923, 0.139, 0.3853], ["As", 0.1228, 0.8533, 0.3827], ["As", 0.3907, 0.6188, 0.3807], ["As", 0.6283, 0.3688, 0.3755], ["As", 0.9044, 0.1246, 0.3818], ["As", 0.6095, 0.8865, 0.3839], ["As", 0.8885, 0.6269, 0.3798], ["Ga", 0.0093, 0.2519, 0.338], ["In", 0.2524, 0.9999, 0.3425], ["Ga", 0.004, 0.7522, 0.3369], ["In", 0.2469, 0.4964, 0.3379], ["Ga", 0.4987, 0.2478, 0.337], ["In", 0.7555, 0.0067, 0.3396], ["Ga", 0.5004, 0.7521, 0.3382], ["In", 0.754, 0.5077, 0.3366], ["As", 0.1151, 0.125, 0.2956], ["As", 0.385, 0.375, 0.2956], ["As", 0.1151, 0.625, 0.2956], ["As", 0.385, 0.875, 0.2956], ["As", 0.6151, 0.125, 0.2956], ["As", 0.885, 0.375, 0.2956], ["As", 0.6151, 0.625, 0.2956], ["As", 0.885, 0.875, 0.2956], ["Ga", 0.0, 0.0, 0.2534], ["In", 0.25, 0.25, 0.2534], ["Ga", 0.0, 0.5, 0.2534], ["In", 0.25, 0.75, 0.2534], ["Ga", 0.5, 0.0, 0.2534], ["In", 0.75, 0.25, 0.2534], ["Ga", 0.5, 0.5, 0.2534], ["In", 0.75, 0.75, 0.2534], ["As", 0.1151, 0.375, 0.2112], ["As", 0.385, 0.125, 0.2112], ["As", 0.1151, 0.875, 0.2112], ["As", 0.385, 0.625, 0.2112], ["As", 0.6151, 0.375, 0.2112], ["As", 0.885, 0.125, 0.2112], ["As", 0.6151, 0.875, 0.2112], ["As", 0.885, 0.625, 0.2112], ["Ga", 0.0, 0.25, 0.1689], ["In", 0.25, 0.0, 0.1689], ["Ga", 0.0, 0.75, 0.1689], ["In", 0.25, 0.5, 0.1689], ["Ga", 0.5, 0.25, 0.1689], ["In", 0.75, 0.0, 0.1689], ["Ga", 0.5, 0.75, 0.1689], ["In", 0.75, 0.5, 0.1689], ["As", 0.1151, 0.125, 0.1267], ["As", 0.385, 0.375, 0.1267], ["As", 0.1151, 0.625, 0.1267], ["As", 0.385, 0.875, 0.1267], ["As", 0.6151, 0.125, 0.1267], ["As", 0.885, 0.375, 0.1267], ["As", 0.6151, 0.625, 0.1267], ["As", 0.885, 0.875, 0.1267], ["Ga", 0.0002, 0.9993, 0.0854], ["In", 0.2515, 0.2491, 0.0853], ["Ga", 0.0023, 0.502, 0.0823], ["In", 0.2456, 0.7504, 0.082], ["Ga", 0.4953, 0.0009, 0.085], ["In", 0.7456, 0.2578, 0.0848], ["Ga", 0.4992, 0.4985, 0.0847], ["In", 0.7465, 0.7542, 0.0827], ["As", 0.1189, 0.3688, 0.0412], ["As", 0.3859, 0.1257, 0.0419], ["As", 0.114, 0.8892, 0.0383], ["As", 0.3702, 0.6024, 0.0423], ["As", 0.6167, 0.3823, 0.0404], ["As", 0.8753, 0.1201, 0.0464], ["As", 0.5949, 0.8719, 0.042], ["As", 0.8847, 0.637, 0.0366], ["Ga", 0.0045, 0.2262, 0.0061], ["In", 0.2312, 0.0416, 0.9952], ["Ga", 0.9541, 0.8084, 0.9991], ["In", 0.2969, 0.4253, 0.9973], ["Ga", 0.5077, 0.2422, 0.9987], ["In", 0.7194, 0.0188, 0.0055], ["Ga", 0.4829, 0.7297, 0.0014], ["In", 0.7119, 0.548, 0.9995], ["O", 0.9553, 0.1042, 0.5363], ["La", 0.3084, 0.9982, 0.5979], ["O", 0.3099, 0.038, 0.9426], ["O", 0.802, 0.3327, 0.7362], ["La", 0.4469, 0.5899, 0.7558], ["O", 0.8239, 0.8911, 0.8894], ["O", 0.1542, 0.4472, 0.8662], ["O", 0.8529, 0.9562, 0.7919], ["La", 0.4633, 0.0651, 0.8001], ["O", 0.7346, 0.6815, 0.8688], ["O", 0.6669, 0.1489, 0.4463], ["La", 0.5442, 0.3567, 0.8266], ["O", 0.7166, 0.2239, 0.6629], ["O", 0.614, 0.3531, 0.8928], ["O", 0.3135, 0.8106, 0.629], ["La", 0.3635, 0.1921, 0.9026], ["La", 0.1281, 0.8219, 0.6612], ["La", 0.2738, 0.3039, 0.7781], ["N", 0.4273, 0.3954, 0.4567], ["O", 0.1835, 0.7013, 0.7171], ["N", 0.088, 0.5795, 0.4543], ["O", 0.4515, 0.0138, 0.6482], ["O", 0.4612, 0.7259, 0.5456], ["O", 0.3654, 0.1448, 0.5461], ["La", 0.9233, 0.813, 0.8348], ["La", 0.2806, 0.659, 0.5844], ["O", 0.9346, 0.3099, 0.969], ["La", 0.7876, 0.0515, 0.5022], ["O", 0.1155, 0.4529, 0.7704], ["La", 0.9633, 0.6343, 0.5739], ["O", 0.4612, 0.0423, 0.877], ["La", 0.4846, 0.8332, 0.6705], ["O", 0.9554, 0.45, 0.5395], ["O", 0.363, 0.7944, 0.9745], ["La", 0.2714, 0.8433, 0.7619], ["O", 0.4535, 0.6376, 0.6931], ["O", 0.9483, 0.7972, 0.5373], ["La", 0.9334, 0.9471, 0.5844], ["O", 0.3672, 0.4594, 0.7998], ["O", 0.9416, 0.8872, 0.6911], ["O", 0.5859, 0.849, 0.9041], ["O", 0.5986, 0.9123, 0.8174], ["O", 0.8701, 0.3979, 0.448], ["O", 0.6081, 0.7121, 0.6284], ["O", 0.1297, 0.6469, 0.5409], ["O", 0.5146, 0.3334, 0.6516], ["O", 0.4941, 0.0184, 0.4728], ["O", 0.7338, 0.496, 0.941], ["O", 0.2705, 0.1684, 0.6324], ["La", 0.0863, 0.1334, 0.6547], ["La", 0.793, 0.7204, 0.6729], ["N", 0.4156, 0.3281, 0.9641], ["O", 0.6309, 0.1678, 0.8222], ["La", 0.5571, 0.7318, 0.8414], ["O", 0.749, 0.3989, 0.8158], ["O", 0.3791, 0.2322, 0.8332], ["La", 0.5977, 0.2783, 0.7138], ["N", 0.0174, 0.2178, 0.7948], ["La", 0.2883, 0.5797, 0.8502], ["La", 0.0935, 0.798, 0.496], ["La", 0.0118, 0.9763, 0.7452], ["O", 0.5713, 0.4335, 0.7568], ["O", 0.7074, 0.5285, 0.6842], ["La", 0.6335, 0.2477, 0.6013], ["La", 0.1392, 0.4515, 0.5101], ["La", 0.128, 0.0918, 0.8358], ["La", 0.9609, 0.9914, 0.9243], ["O", 0.0855, 0.9993, 0.4662], ["O", 0.0184, 0.7848, 0.9514], ["O", 0.1999, 0.2556, 0.7147], ["O", 0.2765, 0.7254, 0.899], ["La", 0.5025, 0.2161, 0.5045], ["La", 0.5222, 0.489, 0.9306], ["La", 0.1599, 0.1176, 0.5149], ["La", 0.75, 0.5248, 0.7591], ["O", 0.1833, 0.9766, 0.7047], ["O", 0.8562, 0.7668, 0.6113], ["La", 0.3455, 0.101, 0.6972], ["O", 0.3678, 0.7153, 0.8054], ["O", 0.9736, 0.5134, 0.701], ["La", 0.7582, 0.4174, 0.5286], ["La", 0.017, 0.3114, 0.7322], ["O", 0.2013, 0.2703, 0.4774], ["La", 0.6637, 0.7572, 0.5672], ["O", 0.9015, 0.1137, 0.6221], ["O", 0.9317, 0.5936, 0.8151], ["O", 0.3163, 0.5012, 0.6263], ["O", 0.8736, 0.9058, 0.4464], ["O", 0.2627, 0.0233, 0.7932], ["La", 0.7362, 0.7588, 0.931], ["La", 0.0076, 0.4089, 0.8265], ["La", 0.7979, 0.1824, 0.7852], ["O", 0.0897, 0.1312, 0.9751], ["La", 0.6951, 0.8681, 0.7585], ["O", 0.0338, 0.3436, 0.6422], ["O", 0.1696, 0.1971, 0.89], ["O", 0.6131, 0.6746, 0.781], ["La", 0.7904, 0.0487, 0.6784], ["O", 0.1032, 0.6377, 0.6248], ["O", 0.3056, 0.4902, 0.5438], ["N", 0.1133, 0.9719, 0.6148], ["O", 0.2359, 0.9171, 0.5304], ["O", 0.9228, 0.3759, 0.89], ["O", 0.9468, 0.1323, 0.7096], ["La", 0.8359, 0.3904, 0.6631], ["La", 0.3942, 0.8844, 0.9149], ["La", 0.9603, 0.2722, 0.579], ["O", 0.4319, 0.9232, 0.7334], ["O", 0.146, 0.2869, 0.5569], ["O", 0.8349, 0.899, 0.9778], ["O", 0.6808, 0.8702, 0.6911], ["N", 0.59, 0.6543, 0.9715], ["N", 0.5183, 0.3654, 0.551], ["La", 0.4754, 0.5278, 0.5162], ["O", 0.0706, 0.8195, 0.785], ["La", 0.7772, 0.4945, 0.8721], ["O", 0.6926, 0.0924, 0.7377], ["La", 0.1533, 0.4954, 0.6656], ["La", 0.7649, 0.28, 0.9395], ["La", 0.0882, 0.3502, 0.9235], ["La", 0.5292, 0.53, 0.6463], ["La", 0.6684, 0.0194, 0.8732], ["O", 0.8123, 0.1159, 0.9113], ["O", 0.8273, 0.7118, 0.7419], ["O", 0.7, 0.2119, 0.5283], ["La", 0.3292, 0.3227, 0.587], ["La", 0.1964, 0.6926, 0.9561], ["O", 0.4348, 0.2043, 0.7488], ["O", 0.041, 0.9456, 0.8666], ["O", 0.7243, 0.9389, 0.5484], ["O", 0.6754, 0.5914, 0.5307], ["La", 0.3975, 0.8651, 0.5009], ["O", 0.4806, 0.5498, 0.8694], ["O", 0.2112, 0.5002, 0.9508], ["N", 0.7773, 0.378, 0.5963], ["O", 0.2848, 0.7493, 0.4696], ["La", 0.0266, 0.6391, 0.7531], ["O", 0.63, 0.156, 0.9777]]}, "definitions": "The barrier for holes is the channel's valence edge less the insulator's, and that for electrons is the insulator's conduction edge less the channel's. By our own rule, the glass's valence edge passes over one filled level for every 20 anions, which in oxides usually puts it 0.2 to 0.7 eV under the highest, and with nitrogen can put it further. Its conduction edge passes over up to as many empty levels that are spread over fewer than ten atoms.", "run_times": ["r²SCAN and HSE06 on the channel's crystal in our DFT code (8 atoms): 279 s on 16 vCPUs (AMD EPYC).", "melt, quench and vibrations of the glass with PET-MAD, 6 runs (90 atoms): 1,530 to 3,086 s each on 4 vCPUs (AMD EPYC).", "r²SCAN relaxation of the glass in our DFT code, 6 runs (90 atoms): 169 to 448 s each on 16 vCPUs (AMD EPYC, Intel Xeon).", "levels of the glass in our DFT code, once with HSE06 and twice with dielectric-dependent PBE0, 6 runs (90 atoms): 265 to 980 s each on 16 vCPUs (AMD EPYC, Intel Xeon).", "melt and quench of the insulator on the channel with PET-MAD, 10 runs (226 atoms): 776 to 1,636 s each on 16 vCPUs (AMD EPYC).", "r²SCAN relaxation of the stack in our DFT code, 10 runs (226 atoms): 443 to 920 s each on 16 vCPUs (AMD EPYC, Intel Xeon)."]}